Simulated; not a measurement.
{"formula": "ZnMoTeO6", "space_group": "P2_12_12", "property": "point defect", "of": {"defect": "interstitial O"}, "method": {"name": "r²SCAN+rVV10 supercell at one k-point, searched from several starting structures in PBEsol, relaxed in VASP, given its energies by single points in our DFT code, corrected for its size, and set against HSE06's band edges", "program": "VASP 6.6.1 for the supercells' structures, with our DFT code for their energies, our DFT code for the band edges and the permittivity, and pydefect 0.10.1 for the correction", "known_error": "This sort of defect wasn't checked systematically, but donors' levels deeper than 0.1 eV were 0.4 eV from measured ones on average, and anion vacancies' 0.6 eV; formation energies were 0.5 eV off for Schottky and Frenkel pairs, nearly all in halides, and a like calculation of neutral oxygen vacancies was 0.8 eV off. All those tests but the oxygen vacancies' had VASP's energies for the supercells, and not our DFT code's. The cells weren't relaxed again in our DFT code, which would usually change the energies only slightly. A capture's relaxation and emission peak are more sensitive to that."}, "notes": ["Charges from +2 to −2 were calculated, in a supercell of 72 atoms whose images lie 10.3 Å apart. There, at one mean-value k-point, away from Γ, VASP relaxed 16 defect structures with PBEsol, and then, with r²SCAN+rVV10, the best at each charge that the defect held. A relaxation stops, often at its first step in the second functional, once it is predicted to gain under 4 meV more in the first or 8 meV in the second, and that gain is counted. One that runs out of steps may have up to 50 meV left. The size correction (after Kumagai and Oba) uses a static permittivity of 7 to 23 by axis.", "Each charge's spin was chosen at a k-point that splits degenerate levels, and in PBEsol unless another came close there, so a higher one may be the true one. Only its likeliest places were calculated, so a lower one may have been missed. Only the nearest neighbours are listed, so longer bonds may be left out. In such a compound of Mo, HSE06's gap may be too wide as well as too narrow, and the levels' depths err with it. The edges' error also passes into the formation energies of charged states, and of those with a shallow or localised carrier.", "The remaining notes are on the crystal's structure and ground state.", "In a wide-gap oxide of Ti, V, Nb, Ta, Mo or W, the gap in r²SCAN+rVV10 is typically 0 to 15% below the measured edge of absorption, by our tests."], "structure": {"cell": {"a": 5.019, "b": 5.241, "c": 8.812}, "sites": [["Zn", "2a", 0, 0, 0.0237], ["Mo", "2b", 0, 0.5, 0.6892], ["Te", "2b", 0, 0.5, 0.2478], ["O", "4c", 0.1523, 0.2845, 0.5721], ["O", "4c", 0.2238, 0.6745, 0.1072], ["O", "4c", 0.2367, 0.1772, 0.2068]], "relaxed_in": "r²SCAN+rVV10", "starting_structure": "a measured one from the Crystallography Open Database"}, "values": {"host_band_gap_eV": 4.13, "stable_charges": [2, 1, 0, -2], "transition_levels": [{"charges": "+2/+1", "above_valence_band_eV": 0.79, "below_conduction_band_eV": 3.34}, {"charges": "+1/0", "above_valence_band_eV": 1.14, "below_conduction_band_eV": 2.99}, {"charges": "0/-2", "above_valence_band_eV": 2.39, "below_conduction_band_eV": 1.74}], "formation_energy_with_fermi_level_at_valence_band_top_eV": {"+2": 0.42, "+1": 1.22, "0": 2.36, "-1": 5.2, "-2": 7.15}, "formation_energy_with_fermi_level_in_mid_gap_eV": 2.36, "growth_for_these_energies": {"favours_the_defect": "most", "chemical_potentials_from_elements_at_0_K_eV": {"O": -1.1}, "in_equilibrium_with": ["the phases into which the crystal would decompose, in its place", "O₂ gas at 1000 K and 1 bar"]}, "opposite_growth": {"chemical_potentials_from_elements_at_0_K_eV": {"O": -1.68}, "in_equilibrium_with": ["the phases into which the crystal would decompose, in its place", "elemental Te", "solid TeO₂ from the Materials Project"], "adds_to_formation_energy_eV": 0.58}, "unpaired_electrons": {"+2": 0, "+1": 1, "0": 0, "-2": 0}, "capture_of_a_carrier": {"charge_before": -1, "captures": "electron", "zero_phonon_line_eV": 2.18, "relaxation_energy_eV": 1.68, "mean_phonon_energy_meV": 50, "huang_rhys_factor": 33.6, "classical_barrier_to_nonradiative_capture_eV": 0.04, "emission_peak_if_radiative_eV": null, "emission_width_at_300_K_eV": null}}, "ground_state": {"method": "r²SCAN+rVV10", "program": "our DFT code", "energy_above_hull_meV_per_atom": 13, "magnetic_order": "none"}, "notes_on_the_results": {"notes": ["Aligned by the mean electrostatic potential, HSE06's valence-band top lies 0.55 eV below r²SCAN+rVV10's, and its conduction-band bottom 0.33 eV above r²SCAN+rVV10's, whose gap is 3.25 eV with the supercell's settings. These values leave out spin–orbit coupling, which narrows the ground state's gap by 0.03 eV. Unless it is said below, a deep level stays put while those edges move, so its depth changes by that edge's shift.", "The formation energies and levels are from single points in our DFT code with r²SCAN+rVV10, at the same k-point, on the structures that VASP relaxed: the perfect cell's and the defect's at charges of +2, +1, 0, −1 and −2. The elements' energies are our DFT code's too, as the chemical potentials are. The structures, the spins, the orbitals that decide which states count and the relaxation that follows a capture are VASP's. So are r²SCAN's own gap and band edges above, and the energy by which the perfect crystal traps a carrier, which therefore compares only roughly with the energies here.", "The level (0/−2) takes more than one electron at once (negative U), and there the charge −1 lies 0.45 eV higher.", "At a charge of −2, it has 1 Mo at 1.97 Å, 1 Te at 2.08 Å, 1 Zn at 2.25 Å and 1 O at 2.40 Å, and one O atom has moved 0.9 Å away from it. At a charge of 0, it has 1 O at 1.49 Å. At a charge of +1, with one unpaired electron and 77% of the atoms' spin on two O, it has 1 O at 1.36 Å. At a charge of +2, it has 1 O at 1.38 Å, and one O atom has moved 0.9 Å towards it.", "These energies put the crystal 13 meV per atom above its competing phases of other formulas, which is within the functional's error, so it is taken as level with them, which narrows the chemical potentials' range or fixes them. From its element at 0 K, whatever else that would form, it costs 1.10 eV less.", "At a charge of −1 the defect can capture an electron from the conduction-band bottom, which frees 2.18 eV. The atoms then move, by 5.1 amu^½ Å in mass-weighted distance, and give 1.68 eV to phonons, so the emission peaks at 0.50 eV. Of that relaxation, 0.35 eV is the correction for the cell's size, mostly for the ions' polarisation beyond it. The motion and its forces are only those within the cell. By the forces that set off that motion, the phonons' mean energy is 50 meV, and so the Huang–Rhys factor is 34. That makes the band 0.68 eV wide at half its height in the cold, and 0.79 eV at 300 K. The two states' parabolas cross 0.04 eV up, which is the classical barrier to capture without light. Any error in HSE06's gap passes into these energies. This capture is at the level (−1/−2), 1.95 eV above the valence-band top and 2.18 eV below the conduction-band bottom. That isn't among the levels above, since the state at a charge of −1 misses being stable by 0.45 eV where it comes nearest. In that state, with one unpaired electron and 85% of the atoms' spin on two O, it has 1 Mo at 2.00 Å, 1 O at 2.11 Å and 1 Te at 2.22 Å, and one O atom has moved 0.7 Å away from it. Stiff modes rule the phonons' mean energy, so the Huang–Rhys factor is a lower bound. By these energies so much of what the capture frees goes to phonons that it would hardly give light, so its peak and width are only for information. The electron is taken from its band's edge, though by this method it first traps itself in this crystal, by 0.55 eV, which would lower the zero-phonon line by as much. In our tests in GaN, this method's emission peaks were 0.15 to 0.9 eV too low.", "O₂ is taken as no richer than at 1000 K and 1 bar, and all else is at 0 K. With the Fermi level less than 0.56 eV below the conduction-band bottom its energy is below zero, so it would form until it had pushed the Fermi level back."]}, "run_times": {"this_property": ["Our DFT code, r²SCAN single point, 2 runs (18 atoms): 11 s (48 k-points) and 30 s (150 k-points) on 4 vCPUs (Intel Xeon 6975P-C).", "Our DFT code, r²SCAN single point with band energies (18 atoms, 48 k-points, bands at 71 k-points): 10 s on 16 vCPUs (AMD EPYC).", "Our DFT code, r²SCAN single point with band energies, 3 runs (18 atoms): from 12 s (48 k-points, bands at 17 k-points) to 40 s (48 k-points, bands at 46 k-points) on 4 vCPUs (Intel Xeon), summing to 71 s.", "Our DFT code, HSE06 single point with band energies (18 atoms, 24 k-points, bands at 7 k-points): 1.7 min on 16 vCPUs (AMD EPYC).", "Our DFT code, r²SCAN DFPT Γ-point phonons, permittivity and Born charges with their ground state (18 atoms, 48 k-points, further k-points of its own for the field's response): 4.5 min on 4 vCPUs (Intel Xeon Platinum 8488C).", "pydefect, finite-size charge corrections, 17 runs: 2 to 3 s each on 4 vCPUs, summing to 37 s.", "Our DFT code, r²SCAN+rVV10 single point, 6 runs (1 k-point): from 24 s (73 atoms, charged cell) to 5.3 min (72 atoms) on 4 vCPUs (Intel Xeon), summing to 8.9 min.", "Our DFT code, r²SCAN+rVV10 single point with band energies (18 atoms, 72 k-points, bands at 4 k-points): 4.1 min on 4 vCPUs (Intel Xeon).", "Its runs, timed or not, include those on the perfect crystal, and any on an element, but not those behind its hull of competing phases."]}}